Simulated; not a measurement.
{"property": "formation energy and charge levels of a defect in a 2D semiconductor or insulator", "host": "monolayer MoSe₂ (2H)", "formula": "MoSe2", "defect": "P on a site of Se beside P on a site of Se in the same plane of atoms", "symbol": "P_Se–P_Se", "series": ["Atoms on a site of Se, beside another of the same in the same plane of atoms, in monolayer MoSe₂, with what is put in changing", "Monolayers with P on the site of an anion beside P on the site of an anion in the same plane of atoms, with the host changing"], "method": "Plane-wave PAW DFT in our DFT code, on a free-standing monolayer that repeats only in its plane, with no symmetry and no vibrations. r²SCAN+rVV10 made 61 rough relaxations in a cell of 48 sites at one k-point, from different sites, remade bonds, random moves and net spins, and from the lowest neutral shapes among 120 relaxations in a learned potential. The search had no starts from the learned potential PET-MAD. In 3,051 other cases its starts gave a neutral form over 0.1 eV (4% of a typical gap) below the other first starts' in 1.0%, and such a form of another defect in 2.4%. That test covered only neutral states. r²SCAN+rVV10 relaxed the lowest few at each charge in the main cell of 108 sites at Γ, and HSE06, which has no dispersion here, relaxed the lowest few of those, and each charge's shape at the next. r²SCAN+rVV10 also tried HSE06's lowest. rev-vdW-DF2 relaxed only r²SCAN+rVV10's lowest, or failing that HSE06's. Each of these three functionals has its own lattice, which is held. Forces were brought under 0.025 eV/Å. The charges from −2 to +2 were tried. The screened hybrid is a single point on HSE06's structure. It is r²SCAN with a share of exact exchange that follows the sheet's calculated screening, from 6% at short range to 100% at long range. Spin–orbit coupling is only in the values that name it, which are single points with any moment along the normal. Each listed charge's lowest state in the main cell was tested by our DFT code's search for lower electronic states. A charged cell is corrected to a lone defect by our own form of the dielectric-slab correction (after Komsa and others, Phys. Rev. X 4, 031044), with r²SCAN+rVV10's static polarisabilities and the far atoms' potentials. The large cell has 243 sites.", "lab_check_and_known_error": "This kind missed its lab check for levels, sites and ionisation energies, and passed it for the type of doping. The levels were measured by tunnelling in Mo and W dichalcogenides on substrates, while these sheets are free, and are themselves uncertain by 0.1 to 0.35 eV. With spin–orbit shifts added, HSE06's one-electron levels missed 21 measured depths by 0.30 eV on average (14% of the gap, against a mark of 10%), mostly by being shallower, and ordered 87% of clearly different pairs rightly. Its charge transition levels missed 12 by 0.29 eV (15%), the screened hybrid's by 0.27 (14%), and both ordered only 55% rightly. HSE06 had the measured type of doping in 24 of 26 cases, and the site, shape or spin in 10 of 14, some of them measured on thicker crystals, and two hosts' ionisation energies missed by 3% on average. Before doubtful measurements were set aside those were 25 of 29, 10 of 15 and, for three hosts, 6%. No formation energy was checked against a measurement. In r²SCAN+rVV10, and mostly in Mo and W dichalcogenides, a cell about twice as large moved formation energies and levels by 0.02 eV on average (under 1% of the mean energy or gap), though a shallow carrier's can move by 0.2. In that functional VASP repeated 49 formation energies to 0.02 eV on average (0.7% of their mean size), and 99 levels to under 0.01 eV (0.3% of the gap). In 59 cases from across this kind, a search with three times the starts found an HSE06 state that was over 0.1 eV lower (4% of a typical gap) at 10 of 195 charges, by up to 0.85 eV, though at none in a Mo or W dichalcogenide.", "definitions": "A defect counts as named while its guests stay near their sites and no other atom leaves its own by most of a bond. Other defects of the same atoms, such as swaps, weren't searched in full. Charge transition levels are thermodynamic, between the lowest shapes and spins found at each charge, and include the weakly screened energy of charging a sheet in vacuum. Of the band gaps, only the screened hybrid's and G₀W₀'s have that energy too, so a level just beyond another method's edge (a negative depth) can be inside a free sheet's gap. The screened hybrid's depths can be a few tenths of an eV too large, as its gap is mostly wider than G₀W₀'s and lacks spin–orbit coupling. A substrate or a dielectric would narrow the gap, and make donors and acceptors shallower. A carrier spreads over the cell if its mean weight on the outer half of the atoms is over 60% of that on all. A charge that is only such a carrier isn't counted, and a method that doesn't hold a charge has no value for its levels. A defect that is positive at mid-gap acts as a donor, and one that is negative as an acceptor, while a neutral one may still be a deep trap. There two charges are given where a level lies within 0.1 eV, and a neutral defect's spread carrier counts as given up. The screening length is 2π times the in-plane polarisability. One-electron levels are Kohn–Sham eigenvalues above that method's valence band, aligned by the far atoms with no charge correction. They're among the ten bands on either side of the last filled one, less those that spread over the cell. Without spin or spin–orbit coupling each holds two electrons. HSE06's solid reservoirs have r²SCAN+rVV10's cells, which are scaled to its own minimum unless they hold layers, chains or molecules. In a limit that is rich in one of the host's elements, the monolayer sets the other's, and no further compound is considered. A method in which the monolayer is unstable against its elements has no such limits. Heights count from the bent sheet, and nearest atoms are in Å from the defect's middle, with z along the normal. Moments are Hirshfeld's. A small v is a vacancy.", "notes": ["P_Se–P_Se(0) has opposed moments in HSE06, which favours them, so it may be a broken-symmetry stand-in for the true spin state. Its largest moment is 0.4 μB there, and 0.3 in r²SCAN+rVV10.", "At the charge +2, r²SCAN+rVV10 didn't hold a further hole at the defect.", "At the charge +1, HSE06 didn't hold a further hole at the defect."], "host_values": {"lattice_constants_Å": {"HSE06": [3.281], "r²SCAN+rVV10": [3.304], "rev-vdW-DF2": [3.304]}, "bonds_in_HSE06_Å": {"Mo–Se": [2.51]}, "band_gap_eV": {"HSE06": 1.98, "screened hybrid": 2.44, "r²SCAN+rVV10": 1.57, "rev-vdW-DF2": 1.49, "r²SCAN+rVV10 with spin–orbit coupling": 1.46, "G₀W₀ from r²SCAN, on HSE06's structure": 2.18}, "valence_band_from_the_vacuum_eV": {"HSE06": -5.72, "screened hybrid": -5.99, "r²SCAN+rVV10": -5.58, "rev-vdW-DF2": -5.53, "r²SCAN+rVV10 with spin–orbit coupling": -5.48}, "static_screening_length_in_r²SCAN+rVV10_Å": 49.5, "carriers_trapped_by_the_perfect_sheet": {"about": "In the same cells and methods, the sheet with no defect was searched for a pair of holes or of electrons that traps itself, from joined atoms and broken bonds, and in HSE06 for a single carrier, from a few distortions. A positive depth means that they are lower trapped than in the band, and a negative one that the state is metastable. No barrier to trapping was calculated, and none of this was checked against a measurement.", "states": [{"carriers": "an electron", "structure_in_HSE06": "No bond is made or broken. The largest moment is 0.53 μB, on Mo.", "transition": "(0/-1)", "below_the_conduction_band_eV": {"HSE06": -0.29, "screened hybrid": -0.07}}]}, "formation_energy_eV_per_formula_unit": {"HSE06": -2.31, "r²SCAN+rVV10": -2.05, "rev-vdW-DF2": -1.85}}, "formation_energy_when_neutral_eV": {"from black P and solid Se (P3_121)": {"HSE06": 3.06, "r²SCAN+rVV10": 2.97, "rev-vdW-DF2": 2.74, "r²SCAN+rVV10 in the large cell": 2.96}, "on the two limits": "They are lower bounds, since a guest's own compounds with the host's elements may form first, which can raise them by several eV.", "Mo-rich, with P from black P": {"HSE06": 0.75, "r²SCAN+rVV10": 0.92, "rev-vdW-DF2": 0.89}, "Se-rich, with P from black P": {"HSE06": 3.06, "r²SCAN+rVV10": 2.97, "rev-vdW-DF2": 2.74}}, "energy_to_part_it_into_its_two_neutral_defects_eV": {"HSE06": 0.05, "r²SCAN+rVV10": 0.07, "rev-vdW-DF2": 0.1}, "charge_with_the_Fermi_level_at_mid_gap": {"HSE06": "-1", "screened hybrid": "-1", "r²SCAN+rVV10": "-1", "rev-vdW-DF2": "-1"}, "charges_stable_within_the_gap": {"HSE06": [0, -1, -2], "screened hybrid": [0, -1, -2]}, "charge_transition_levels": [{"transition": "(0/-1)", "from_the_vacuum_eV": {"HSE06": -5.0, "screened hybrid": -5.02, "r²SCAN+rVV10": -5.0, "rev-vdW-DF2": -5.03, "r²SCAN+rVV10 with spin–orbit coupling": -5.0, "r²SCAN+rVV10 in the large cell": -5.01}, "above_the_valence_band_eV": {"HSE06": 0.72, "screened hybrid": 0.97, "r²SCAN+rVV10": 0.58, "rev-vdW-DF2": 0.51, "r²SCAN+rVV10 with spin–orbit coupling": 0.48, "r²SCAN+rVV10 in the large cell": 0.57}, "below_the_conduction_band_eV": {"HSE06": 1.26, "screened hybrid": 1.47, "r²SCAN+rVV10": 0.99, "rev-vdW-DF2": 0.99, "r²SCAN+rVV10 with spin–orbit coupling": 0.98, "r²SCAN+rVV10 in the large cell": 1.0}}, {"transition": "(-1/-2)", "from_the_vacuum_eV": {"HSE06": -4.17, "screened hybrid": -4.16, "r²SCAN+rVV10": -4.13, "rev-vdW-DF2": -4.17, "r²SCAN+rVV10 with spin–orbit coupling": -4.13, "r²SCAN+rVV10 in the large cell": -4.16}, "above_the_valence_band_eV": {"HSE06": 1.55, "screened hybrid": 1.83, "r²SCAN+rVV10": 1.45, "rev-vdW-DF2": 1.37, "r²SCAN+rVV10 with spin–orbit coupling": 1.35, "r²SCAN+rVV10 in the large cell": 1.42}, "below_the_conduction_band_eV": {"HSE06": 0.43, "screened hybrid": 0.61, "r²SCAN+rVV10": 0.12, "rev-vdW-DF2": 0.13, "r²SCAN+rVV10 with spin–orbit coupling": 0.11, "r²SCAN+rVV10 in the large cell": 0.15}}], "agreement_of_the_methods": "HSE06, r²SCAN+rVV10 and rev-vdW-DF2 agree on the sign of the formation energy from the elements, and span 0.32 eV, or 10% of the largest. HSE06, screened hybrid, r²SCAN+rVV10 and rev-vdW-DF2 agree on its charge at mid-gap. From the vacuum, the 4 functionals' (0/-1) levels span 0.03 eV, or 2% of HSE06's gap. From the vacuum, the 4 functionals' (-1/-2) levels span 0.04 eV, or 2% of HSE06's gap.", "states": [{"charge": 0, "method": "HSE06", "net_spin_μB": 0, "structure": "One P lies 0.28 Å inwards from a site of Se, with 3 Mo at 2.36 Å. One P lies 0.28 Å inwards from a site of Se, with 3 Mo at 2.36 Å. The two sites are 3.29 Å apart, in one plane of atoms. The P and the other P are 3.30 Å apart.", "largest_moments_μB": ["P -0.38", "P 0.38", "Mo 0.10", "Mo -0.09"], "Bader_charges_e": ["P -0.44", "P -0.44"], "one_electron_levels_in_the_gap_eV": {"HSE06": ["0.79: up, empty, 39% on Mo, 38% on P, 23% on Se", "0.78: down, empty, 39% on Mo, 38% on P, 23% on Se"], "r²SCAN+rVV10 with spin–orbit coupling": ["0.32 (×2): empty"]}, "nearest_atoms": ["P 0.82 -1.43 1.34", "P -0.82 1.43 1.35", "Mo 0.82 -3.33 -0.04", "Mo -2.47 2.38 -0.04", "Mo -0.84 -0.48 -0.04", "Mo 2.48 -0.48 -0.04", "Mo 0.83 2.38 -0.05", "Se 0.83 -1.43 -1.71", "Se -0.83 1.43 -1.71", "Se 2.44 1.41 1.63", "Se -4.10 1.41 1.64", "Se -0.83 -4.25 1.63", "Se -2.46 4.26 1.63", "Se 4.09 -1.43 1.63", "Se 0.81 4.26 1.63", "Se 2.46 -4.26 1.63", "Se -2.48 -1.43 1.63"], "next_states_found": [{"higher_by_eV": {"HSE06": 0.05}, "net_spin_μB": 2, "structure": "One P lies 0.28 Å inwards from a site of Se, with 3 Mo at 2.36 Å. One P lies 0.28 Å inwards from a site of Se, with 3 Mo at 2.36 Å. The two sites are 3.28 Å apart, in one plane of atoms. The P and the other P are 3.25 Å apart."}]}, {"charge": -1, "method": "HSE06", "net_spin_μB": 1, "structure": "One P lies 0.19 Å inwards from a site of Se, with 3 Mo at 2.39 Å. One P lies 0.18 Å inwards from a site of Se, with 3 Mo at 2.39 Å. The two sites are 3.29 Å apart, in one plane of atoms. The P and the other P are 3.28 Å apart.", "largest_moments_μB": ["Mo 0.22", "P 0.22", "P 0.19"], "Bader_charges_e": ["P -0.49", "P -0.50"], "one_electron_levels_in_the_gap_eV": {"HSE06": ["0.09 (×2): down, filled, 58% on Mo, 22% on Se, 20% on P", "0.83: down, empty, 42% on Mo, 36% on P, 22% on Se"], "r²SCAN+rVV10 with spin–orbit coupling": ["0.03 (×2): filled", "0.44: empty"]}, "charge_correction_eV": 0.73, "nearest_atoms": ["P 0.82 -1.42 1.43", "P -0.82 1.42 1.44", "Mo 2.46 -0.50 -0.06", "Mo 0.82 -3.30 -0.05", "Mo -0.81 -0.47 -0.05", "Mo -2.44 2.36 -0.05", "Mo 0.80 2.37 -0.05", "Se 0.83 -1.43 -1.73", "Se -0.82 1.43 -1.73", "Se 2.41 1.39 1.61", "Se -4.07 1.41 1.63", "Se -0.81 -4.23 1.63", "Se -2.45 4.24 1.62", "Se 2.45 -4.24 1.62", "Se 0.80 4.24 1.62", "Se 4.08 -1.43 1.62", "Se -2.45 -1.42 1.62"]}, {"charge": -2, "method": "HSE06", "net_spin_μB": 0, "structure": "One P lies 0.11 Å inwards from a site of Se, with 3 Mo at 2.43 Å. One P lies 0.12 Å inwards from a site of Se, with 3 Mo at 2.43 Å. The two sites are 3.28 Å apart, in one plane of atoms. The P and the other P are 3.19 Å apart.", "Bader_charges_e": ["P -0.53", "P -0.53"], "one_electron_levels_in_the_gap_eV": {"HSE06": ["0.04: filled, 46% on Mo, 33% on P, 21% on Se", "0.17: filled, 72% on Mo, 24% on Se", "0.23: filled, 68% on Mo, 24% on Se, 8% on P", "0.28: filled, 46% on Mo, 34% on P, 20% on Se"], "r²SCAN+rVV10 with spin–orbit coupling": ["0.03 (×2): filled", "0.07 (×2): filled", "0.21 (×2): filled", "0.30 (×2): filled"]}, "charge_correction_eV": 2.97, "nearest_atoms": ["P 0.80 -1.38 1.48", "P -0.80 1.38 1.48", "Mo 2.44 -0.50 -0.08", "Mo 0.79 2.36 -0.08", "Mo -0.79 -0.46 -0.12", "Mo 0.82 -3.27 -0.07", "Mo -2.43 2.35 -0.07", "Se -2.39 -1.38 1.59", "Se 2.40 1.38 1.58", "Se -0.80 -4.21 1.61", "Se -4.04 1.42 1.61", "Se -2.43 4.22 1.61", "Se 2.44 -4.21 1.61", "Se 4.05 -1.41 1.61", "Se 0.80 4.22 1.61", "Se -0.81 1.44 -1.77", "Se 0.84 -1.43 -1.77"]}], "run_times": ["r²SCAN+rVV10 single point in our DFT code (48 atoms): 16 s on 4 vCPUs (AMD EPYC).", "r²SCAN+rVV10 rough relaxations of the search, up to eight in turn, in our DFT code, 14 runs (48 atoms): 32 to 1,519 s each on 4 vCPUs (AMD EPYC 9755, AMD EPYC 9845).", "relaxations with a learned potential, and not DFT (48 atoms): 2 s on one shared H100.", "r²SCAN+rVV10 single point in our DFT code, 5 runs (108 atoms): 37 to 176 s each on 16 vCPUs (AMD EPYC, AMD EPYC 9755).", "r²SCAN+rVV10 relaxation in our DFT code, 8 runs (108 atoms): 97 to 494 s each on 16 vCPUs (AMD EPYC 9755, Intel Xeon 6975P-C).", "HSE06 single point in our DFT code (108 atoms): 18 s on one H200.", "HSE06 relaxation in our DFT code, 5 runs (108 atoms): 13 to 26 s each on one H100.", "HSE06 search for a lower electronic state in our DFT code, 4 runs (108 atoms): 51 to 90 s each on one H100.", "r²SCAN+rVV10 search for a lower electronic state in our DFT code, 3 runs (108 atoms): 478 to 1,124 s each on 16 vCPUs (AMD EPYC 9755).", "screened hybrid single point in our DFT code (108 atoms): 23 s on one H200.", "screened hybrid single point with a search for a lower electronic state in our DFT code, 3 runs (108 atoms): 48 to 105 s each on one H100.", "rev-vdW-DF2 single point in our DFT code (108 atoms): 30 s on 16 vCPUs (AMD EPYC).", "rev-vdW-DF2 relaxation with a search for a lower electronic state in our DFT code, 3 runs (108 atoms): 112 to 494 s each on 16 vCPUs (AMD EPYC 9755, Intel Xeon Platinum 8488C).", "r²SCAN+rVV10 spin–orbit single point in our DFT code (108 atoms): 14 s on one H200.", "r²SCAN+rVV10 spin–orbit single point with a search for a lower electronic state in our DFT code, 3 runs (108 atoms): 45 to 46 s each on one H100.", "r²SCAN+rVV10 single point in our DFT code (243 atoms): 17 s on one H200.", "r²SCAN+rVV10 relaxation in our DFT code, 3 runs (243 atoms): 19 to 31 s each on one H100."]}